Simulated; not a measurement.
{"step": "H2O* → OH* + H*", "face": "NiAl(110)", "about": "Part of a network of reactions for the thermal atomic layer deposition of NiAl on itself. The slab was cut from the crystal at rev-vdW-DF2's lattice (a = 2.881 Å), and is 6.2 Å thick, with its lowest 50% of atoms held and Al and Ni outermost. In rev-vdW-DF2 it had the lowest surface energy of 8 endings of 5 low-index faces that aren't polar, each in its smallest cell, at chemical potentials midway between those of the film's equilibria with its two neighbouring solids. In rev-vdW-DF2's tests of this slab with Cl, CO and an adatom, a finer k-mesh than the energies' moved an energy of adsorption by up to 0.02 eV (1.2%), a wider cell (where the site was the same) by 0.01 eV (1.1%), and more held layers by 0.04 eV (2.9%), where the percentages are of those energies' mean size.", "method": "Plane-wave PAW DFT in our DFT code. rev-vdW-DF2 made the structures and vibrations, from starts that learned potentials proposed, and r²SCAN+rVV10, optB88-vdW and RPBE are single points on those structures. optB88-vdW is close kin to rev-vdW-DF2, so their agreement shows little, and RPBE has no dispersion, so it binds large fragments too weakly. A star marks what is adsorbed. Each fragment is alone in its cell on a clean face, where a film that grows is crowded and rough. Energies are electronic, with no zero-point energy unless they say so. The slab is Al32Ni32, with its lowest 32 atoms held, in a cell of 0.94 nm² by 22.5 Å, with a dipole correction. Its k-mesh is 2×2 shifted for structures and 3×3 for energies, which are extrapolated from a Gaussian smearing of 0.2 eV. Each energy had a search for lower electronic states. rev-vdW-DF2's also tested for a magnet, and the other methods have spin only where it found one. Wavenumbers are with the slab held still, so by the reduced mass the stretch of a bond to one of its atoms is too low, by up to about half where that atom is much the lighter. Reactants and products are each at their lowest found, and apart, from runs that aren't among those timed here. Free molecules and solids were relaxed in rev-vdW-DF2 too, in cells and meshes of their own, and each method has one cutoff for them and the slab. Atoms count as bonded within 1.22 times the sum of their covalent radii plus 0.1 Å, and hollows of different stacking aren't told apart.", "search": "The learned potential PET-MAD began 18 scans and 40 guesses with the bonds half made, and refined the lowest, which it also tried at 24 other places. Another learned potential climbed from 32 copies of the lowest tops. DFT tried 2 of the lowest paths, and a lower one may exist. Moves between sites and conformers are taken to be faster than the step. One calculator jumped between all these structures, which is the likely cause of any warning on its trajectory's energy.", "known_errors": ["Against 15 barriers of small molecules on Ru, Rh, Ir and NiAl, derived from measurements (three are those of functionals that match molecular beams, one of them RPBE), the mean absolute error was 0.41 eV (46% of the mean size) in rev-vdW-DF2, 0.50 (55%) in r²SCAN+rVV10, 0.35 (39%) in optB88-vdW and 0.16 (18%) in RPBE. On average rev-vdW-DF2 put the 7 from the gas 0.56 eV (77%) too low, the 5 splittings on the surface 0.29 eV (31%) too low and the 3 recombinations 0.28 eV (22%) too high. In rev-vdW-DF2, 29 differences between them of over 0.2 eV (0.87 on average) were 58% off, and 86% had the right sign. So rev-vdW-DF2 missed our pass mark (0.2 eV and 25%, with differences under 50% off and 85% right in sign). RPBE met it. Trends between faces are barely tested. No measured case had a halogen, a precursor or a large ligand, or was on Mo or a silicide.", "A random 162 steps were searched again on PET-MAD alone, about three times as hard and from another seed. In rev-vdW-DF2 its top was over 0.1 eV lower (about 14% of a typical barrier) in 24, and that much higher in 11. Only 10 of the lower ones were converged saddles that lead to the products, and those were at most 0.5 eV lower.", "As a test of the program alone, VASP made r²SCAN+rVV10 single points on the same structures for 1099 steps of smaller fragments without spin. Its barriers differed from our DFT code's by a mean 0.004 eV (0.6% of their mean size), and by at most 0.03."], "outcome": "The top is a saddle that was converged on DFT's forces, with a negative curvature along its mode. DFT relaxations from its two sides gave the structures before and after it. Those could stop at 0.05 eV/Å, so either may be a shelf and no true minimum.", "top_above_the_reactants_eV": {"rev-vdW-DF2": 0.56, "r²SCAN+rVV10": 0.6, "optB88-vdW": 0.56, "RPBE": 0.68, "range": "0.12 eV, 20% of their mean size (0.04 eV without RPBE)"}, "top_above_the_free_molecule_eV": {"rev-vdW-DF2": 0.01, "r²SCAN+rVV10": -0.04, "optB88-vdW": 0.0, "RPBE": 0.48, "range": "0.52 eV, 392% of their mean size (0.05 eV without RPBE)", "signs": "differ, but only by RPBE's"}, "reaction_energy_eV": {"rev-vdW-DF2": -0.48, "r²SCAN+rVV10": -0.61, "optB88-vdW": -0.51, "RPBE": -0.23, "range": "0.38 eV, 83% of their mean size (0.13 eV without RPBE)", "signs": "agree"}, "rates": {"about": "By transition-state theory, at kT/h over the highest in free energy of the top and the two sides, with no tunnelling, diffusion or count of equivalent paths. Where two fragments meet, a constant is per site, and is to be multiplied by both coverages. The adsorbate's atoms vibrate harmonically on a rigid slab, with imaginary modes and those under 50 cm⁻¹ raised to that, which understates the entropy of what is loosely bound.", "°C": [200, 300, 400], "forward": {"rev-vdW-DF2_zero_point_change_to_the_top_eV": -0.18, "rev-vdW-DF2_prefactor_over_the_top_at_300_°C_per_s": "1.2e+12", "log10_rate_constant_per_s": {"rev-vdW-DF2": [8.0, 8.8, 9.3], "r²SCAN+rVV10": [7.6, 8.4, 9.0], "optB88-vdW": [8.1, 8.8, 9.3], "RPBE": [6.8, 7.7, 8.4], "range": [1.3, 1.1, 0.9], "range_without_RPBE": [0.5, 0.4, 0.3]}}, "backward": {"rev-vdW-DF2_zero_point_change_to_the_top_eV": -0.04, "rev-vdW-DF2_prefactor_over_the_top_at_300_°C_per_s": "7.3e+12", "log10_rate_constant_per_s": {"rev-vdW-DF2": [2.1, 4.0, 5.4], "r²SCAN+rVV10": [0.4, 2.6, 4.1], "optB88-vdW": [1.9, 3.9, 5.2], "RPBE": [3.6, 5.2, 6.4], "range": [3.2, 2.6, 2.3], "range_without_RPBE": [1.7, 1.4, 1.3]}}, "from_the_gas": {"about": "Of an ideal gas that is trapped at every collision, and then either leaves or takes this step, on 15 sites a nm².", "collisions_per_site_and_s_at_10_Pa": [19000.0, 17000.0, 16000.0], "log10_chance_per_collision": {"rev-vdW-DF2": [-1.9, -2.0, -2.1], "r²SCAN+rVV10": [-1.3, -1.5, -1.6], "optB88-vdW": [-1.8, -1.9, -2.0], "RPBE": [-6.9, -6.1, -5.6], "range": [5.6, 4.6, 4.0], "range_without_RPBE": [0.6, 0.5, 0.5]}}}, "in_rev-vdW-DF2": {"apart": {"H2O*": "O to 1 Al", "H*": "H to 1 Al and 2 Ni", "OH*": "O to 2 Al"}, "along_the_path": {"before": {"eV_against_the_top_on_the_structures_mesh": -0.52, "parting_O1–H2_Å": 0.99, "bonded": "O to 1 Al"}, "top": {"eV_against_the_top_on_the_structures_mesh": 0.0, "parting_O1–H2_Å": 1.4, "bonded": "O to 1 Al; H to 1 Ni"}, "after": {"eV_against_the_top_on_the_structures_mesh": -0.94, "parting_O1–H2_Å": 2.72, "bonded": "O to 2 Al; H to 1 Al and 1 Ni"}}, "at_the_top": {"bonds_to_the_slab_Å": {"O1–Al(s)": [1.87], "H2–Ni(s)": [1.67]}, "own_bonds_Å": {"O1–H3": 0.98}, "bader_charge_e": -0.56, "bader_charges_e": {"O1": -1.23, "H2": 0.12, "H3": 0.55}, "work_function_eV": {"clean": 4.89, "with_it": 4.77}, "d_band_centre_of_the_bonded_atoms_when_clean_eV": -1.53, "largest_move_of_a_slab_atom_Å": 0.18, "wavenumbers_cm-1": "933i 115 205 380 468 649 824 1005 3605", "structure_Å": "O1 0.00 0.00 1.93; H2 -0.20 1.21 1.25; H3 -0.85 -0.16 2.39; Al(s) 0.09 -0.60 0.17; Ni(s) -0.75 1.89 -0.17"}}, "notes": ["No barrier was sought between the gas and its adsorbed state."], "run_times": ["a search for a fragment's poses with the learned potential PET-MAD (67 atoms): 101 s on 16 vCPUs (AMD EPYC).", "a search for a step's saddles with the learned potential PET-MAD (67 atoms): 722 s on 16 vCPUs (AMD EPYC).", "rev-vdW-DF2 search for a saddle and its ends in our DFT code, with the learned potential PET-MAD choosing the steps (67 atoms): 520 s on 16 vCPUs (AMD EPYC).", "rev-vdW-DF2 relaxation of a slab in our DFT code (64 atoms): 23 s on 16 vCPUs (AMD EPYC).", "rev-vdW-DF2 single point on a slab in our DFT code, with a search for lower electronic states, 3 runs (64 to 67 atoms): 11 to 179 s each on 16 vCPUs (AMD EPYC).", "r²SCAN+rVV10 single point on a slab in our DFT code, with a search for lower electronic states, 2 runs (64 to 67 atoms): 71 to 89 s each on 16 vCPUs (AMD EPYC).", "optB88-vdW single point on a slab in our DFT code, with a search for lower electronic states, 2 runs (64 to 67 atoms): 18 to 32 s each on 16 vCPUs (AMD EPYC).", "RPBE single point on a slab in our DFT code, with a search for lower electronic states, 2 runs (64 to 67 atoms): 17 to 27 s each on 16 vCPUs (AMD EPYC).", "searches for saddles and their ends with a learned potential, and not DFT (67 atoms): 10 s on one shared H100.", "rev-vdW-DF2 force constants of an adsorbate by finite differences in our DFT code (67 atoms): 159 s on 16 vCPUs (AMD EPYC)."]}